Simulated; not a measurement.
{"formula": "C11H17ClPd", "space_group": "P-1", "property": "relaxed structure and formation energy", "method": {"name": "r²SCAN+rVV10", "program": "dft", "known_error": "On molecular and organic crystals with hydrogen in our tests, none with a Hubbard U, it put 14 formation energies 0.1 eV per atom below their measured enthalpies, and made volumes 5% too small, on average. Its competing phases and elements may have used any of our builds. Put on one zero, their energies agreed within 0.13 meV per atom in nine of ten, but about one magnetic run in fifty ended in another state."}, "notes": ["The hull is built from a list of measured and predicted phases of these elements, in the same method. Most of those were relaxed by a learned potential and then loosely by DFT, which in a few left the potential's cell as it was.", "In our tests the cohesive energies of 22 transition metals missed by 0.4 eV per atom on average, and a compound carries its elements' errors in proportion.", "The formation energy leaves out zero-point energy, which matters with so much hydrogen.", "The cohesive energy is relative to free atoms, and not to free molecules.", "An organic compound can lie far above the hull and still keep, since its bonds change only over high barriers.", "The groups are judged by their atoms' distances, and leave out bonds to metals.", "A label such as C1 counts that element's sites, in the structure's order.", "Our list of phases has no other structure of this formula, so none was compared.", "In a crystal of molecules, the gap in r²SCAN+rVV10 was typically 35 to 45% narrower than by G₀W₀ in our tests."], "structure": {"cell": {"a": 6.565, "b": 7.286, "c": 10.968, "alpha": 81.36, "beta": 73.94, "gamma": 89.95}, "sites": [["Pd", "2i", 0.1625, 0.055, 0.1019], ["C", "2i", 0.0413, 0.6412, 0.7438], ["C", "2i", 0.1643, 0.2626, 0.2249], ["C", "2i", 0.2176, 0.7299, 0.3827], ["C", "2i", 0.224, 0.1576, 0.3381], ["C", "2i", 0.3144, 0.3094, 0.106], ["C", "2i", 0.3387, 0.7247, 0.242], ["C", "2i", 0.3808, 0.9308, 0.1848], ["C", "2i", 0.386, 0.8566, 0.4062], ["C", "2i", 0.4015, 0.0247, 0.2996], ["C", "2i", 0.4131, 0.2548, 0.6317], ["C", "2i", 0.4473, 0.3488, 0.7431], ["H", "2i", 0.0338, 0.541, 0.6796], ["H", "2i", 0.0741, 0.5657, 0.8291], ["H", "2i", 0.0622, 0.79, 0.3945], ["H", "2i", 0.0818, 0.0797, 0.4015], ["H", "2i", 0.1736, 0.7396, 0.6928], ["H", "2i", 0.1979, 0.5933, 0.4429], ["H", "2i", 0.2661, 0.6432, 0.1888], ["H", "2i", 0.2653, 0.2572, 0.3945], ["H", "2i", 0.2776, 0.4132, 0.0341], ["H", "2i", 0.2687, 0.1649, 0.6618], ["H", "2i", 0.3182, 0.3144, 0.8312], ["H", "2i", 0.3524, 0.8958, 0.5019], ["H", "2i", 0.4008, 0.3584, 0.551], ["H", "2i", 0.4608, 0.5003, 0.7173], ["H", "2i", 0.4441, 0.9008, 0.7252], ["H", "2i", 0.4812, 0.2824, 0.0931], ["H", "2i", 0.4757, 0.048, 0.8966], ["Cl", "2i", 0.0942, 0.7906, 0.0121]], "relaxed_in": "r²SCAN+rVV10", "before_relaxation": {"source": "a measured one from the Crystallography Open Database", "space_group": "P-1", "cell": {"a": 6.562, "b": 7.478, "c": 11.142, "alpha": 80.15, "beta": 75.2, "gamma": 89.76}, "sites": [["Pd", "2i", 0.1593, 0.0524, 0.1017], ["C", "2i", 0.0419, 0.653, 0.7494], ["C", "2i", 0.1642, 0.2545, 0.2216], ["C", "2i", 0.2188, 0.7299, 0.3814], ["C", "2i", 0.2232, 0.1494, 0.334], ["C", "2i", 0.3112, 0.3043, 0.1072], ["C", "2i", 0.3374, 0.726, 0.244], ["C", "2i", 0.3783, 0.9297, 0.1859], ["C", "2i", 0.3852, 0.8532, 0.4054], ["C", "2i", 0.3993, 0.0184, 0.2992], ["C", "2i", 0.4134, 0.2541, 0.6308], ["C", "2i", 0.4492, 0.3457, 0.7393], ["H", "2i", 0.0351, 0.5649, 0.6946], ["H", "2i", 0.069, 0.5899, 0.8281], ["H", "2i", 0.0803, 0.7863, 0.3891], ["H", "2i", 0.097, 0.0795, 0.3906], ["H", "2i", 0.1561, 0.7438, 0.7066], ["H", "2i", 0.2018, 0.6085, 0.4355], ["H", "2i", 0.2645, 0.6538, 0.1984], ["H", "2i", 0.2691, 0.2357, 0.381], ["H", "2i", 0.281, 0.4131, 0.051], ["H", "2i", 0.2859, 0.1719, 0.66], ["H", "2i", 0.3353, 0.3091, 0.8175], ["H", "2i", 0.3524, 0.8826, 0.4924], ["H", "2i", 0.3987, 0.3461, 0.5585], ["H", "2i", 0.4564, 0.4797, 0.7156], ["H", "2i", 0.46, 0.9165, 0.7212], ["H", "2i", 0.4612, 0.2991, 0.1089], ["H", "2i", 0.482, 0.0558, 0.8779], ["Cl", "2i", 0.0933, 0.7954, 0.0159]]}}, "values": {"formation_energy_eV_per_atom": -0.121, "energy_above_hull_meV_per_atom": 97, "cohesive_energy_eV_per_atom": 4.46, "band_gap_eV": 3.17, "gap_is_direct": false, "least_direct_gap_eV": 3.19, "density_g_per_cm3": 1.94, "volume_Å3_per_atom": 8.3, "magnetic_order": "none", "covalent_groups_of_non_metals_per_formula_unit": {"C11H17": 1}, "dimensions_of_bonding": 0, "is_polar": false, "nearest_neighbours_Å": {"C–H": 1.09, "C–C": 1.39, "Pd–C": 2.04, "Pd–Cl": 2.39}, "neighbours": {"Pd": "3 C (1 at 2.04, 1 at 2.12 and 1 at 2.17 Å) and 2 Cl at 2.39 and 2.53 Å [2 more C at 2.93 to 2.99 Å]", "C1": "3 H (2 at 1.09 and 1 at 1.10 Å) and 1 C at 1.50 Å", "C2": "3 C (1 at 1.39 and 2 at 1.50 Å) and 1 Pd at 2.17 Å", "C3, C4, C10 and C11": "2 H at 1.09 to 1.10 Å (105 to 109° apart) and 2 C at 1.50 to 1.55 Å (C–C–C 94 to 113°)", "C5": "2 H at 1.09 Å (116° apart), 1 C at 1.39 Å and 1 Pd at 2.12 Å (C–C–Pd 73°)", "C6, C8 and C9": "1 H at 1.09 to 1.10 Å and 3 C at 1.52 to 1.56 Å", "C7": "1 H at 1.10 Å, 2 C at 1.53 and 1.56 Å (C–C–C 104°) and 1 Pd at 2.04 Å", "H1, H2, H3, H4, H5, H6, H7, H8, H9, H10, H11, H12, H13, H14, H15, H16 and H17": "1 C at 1.09 to 1.10 Å", "Cl": "2 Pd at 2.39 and 2.53 Å (96° apart)"}, "shortest_distances_of_other_pairs_Å": {"Pd–Pd": 3.66}, "lowest_mixture_of_other_formulas": [{"formula": "CH4", "space_group": "I-43m", "share_of_atoms": 0.708, "formation_energy_eV_per_atom": -0.258, "structure_is_from": "the Materials Project"}, {"formula": "C", "share_of_atoms": 0.225}, {"formula": "PdCl2", "space_group": "P2_1/c", "share_of_atoms": 0.05, "formation_energy_eV_per_atom": -0.712, "structure_is_from": "the Materials Project"}, {"formula": "Pd", "share_of_atoms": 0.017}], "energy_above_that_mixture_meV_per_atom": 97}, "measured": ["Measured at 100 K: a = 6.562 Å, b = 7.478 Å, c = 11.142 Å, α = 80.15°, β = 75.20° and γ = 89.76° (Journal of the American Chemical Society, 2009; COD 4104610). The relaxed volume is 4.3% smaller. In the measured cell, the relaxed fractional coordinates put every atom but H within 0.12 Å of its measured place, and every H within 0.27 Å. A measured place of H is often rough, above all where it was found with X-rays, which hardly see H and put it too near the atom that it is bonded to."], "notes_on_the_results": {"notes": ["DFT reaches this structure both by itself and after a learned potential has taken the relaxation's first steps. No distortion of lower symmetry was looked for, except any that an order of spins or orbitals brings, so the crystal may be unstable against one.", "Through its 3 C and 2 Cl, Pd shares an edge with 1 Pd.", "The strongest bonds, judged by their lengths, form separate Pd₂C₂₂H₃₄Cl₂ groups, and the shortest contact between those is H–H at 2.23 Å. Between atoms other than H it is C–C at 3.41 Å.", "The formation energy is relative to fcc Pd (ferromagnetic in r²SCAN+rVV10, unlike the real metal; the moments lower that metal by about 10 meV per Pd atom), graphite, H₂ molecules and Cl₂ molecules.", "No moments survive from a start with parallel spins.", "The band gap is indirect, from the zone-boundary point k = (0.5, −0.5, 0) to the zone-boundary point k = (0, 0.5, 0). The least direct gap lies at a point near k = (−0.14, 0.43, 0.28). Here k is in the reciprocal axes of the conventional cell."]}, "run_times": {"relaxation_and_ground_state": ["The learned potential PET-MAD, first guess at the structure, which DFT may not use (60 atoms): 36 s on 4 vCPUs (AMD EPYC).", "r²SCAN+rVV10 single point, 2 runs (60 atoms, spin-polarised): 17 s (20 k-points) and 19 s (18 k-points) on 16 vCPUs (Intel Xeon).", "r²SCAN+rVV10 relaxation, 4 runs (60 atoms): from 16 s (12 k-points, 7 steps) to 44 s (90 k-points, 2 steps) on 16 vCPUs (Intel Xeon), summing to 1.9 min.", "r²SCAN+rVV10 single point with band energies, 3 runs (60 atoms, 24 k-points): from 10 s (bands at 59 k-points) to 25 s (bands at 109 k-points) on 16 vCPUs, summing to 49 s.", "Together these used 56 vCPU-minutes."]}}